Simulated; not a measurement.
{"formula": "CrSn2F6", "space_group": "P-1", "property": "orbital make-up of the electronic states", "method": {"name": "r²SCAN+U+rVV10 (U = 1 eV on Cr), with Löwdin's projections of the states", "program": "our DFT code", "known_error": "In our tests on eleven compounds of Cr to Ni, VASP's U, which acts on other orbitals than our DFT code's, gave the d states 1 to 9 points more of the valence edge, in one made the lowest empty state another band's, and moved the d states' centre up by up to 0.4 eV and the anion's p down by up to 0.6 in the five where those were compared, while another choice of orbitals often changes a share by 10 to 60% of itself."}, "notes": ["Our DFT code projects the states on free atoms' orbitals, made orthogonal by Löwdin's method, and our own script averages over energy, so counts and shares are approximate.", "A shell's centre is the mean energy of the middle 80% of its filled states, over all its element's atoms, and its marks are the means around their 10% and 90% points. Its count includes its share of the bonds, so a formally empty shell has one too.", "What a shell has below the lowest energy that is counted, as in the 2s bands of N, O and F, is left out, so its count can be short.", "Energies are from the valence-band top, and states are counted down to −12 eV, or −17 for Sn 5s. A shell may have gaps between its marks, so its centre is a mean and needn't be a level. Weight in a distant band can pull a mark far out, and the centre too.", "The U lowers the filled states of the shell that it acts on and raises the empty ones, so these figures depend on its size.", "The shares of the highest filled and the lowest empty state are means over any states that are degenerate with them. Those within 0.3 eV can differ, since a flatter band nearby can outweigh that state.", "The rest of the states lies in shells that aren't named, such as most elements' outer s, or in no orbital, as between the atoms. Most metals' empty p shells aren't projected on, so their neighbours' counts and shares take in part of that weight.", "These states are calculated without spin–orbit coupling, which would split Sn 5p.", "The remaining notes are on the crystal's structure and ground state.", "In our tests on five chlorides and bromides, the gap in r²SCAN with a U was up to 1.5 eV too narrow. We have tested no fluoride, whose gap may be several eV too narrow.", "r²SCAN+U+rVV10 can choose the wrong magnetic order, or give one to a crystal that really has none."], "caution": "The crystal's structure or ground state is in some doubt; see the notes after the results.", "structure": {"cell": {"a": 4.333, "b": 5.299, "c": 6.578, "alpha": 111.66, "beta": 98.27, "gamma": 91.94}, "sites": [["Cr", "1a", 0, 0, 0], ["Sn", "2i", 0.3865, 0.3245, 0.6703], ["F", "2i", 0.2232, 0.3261, 0.2355], ["F", "2i", 0.303, 0.7743, 0.0847], ["F", "2i", 0.2857, 0.8573, 0.5387]], "relaxed_in": "r²SCAN+U+rVV10 (U = 1 eV on Cr)", "starting_structure": "a calculated one from the Alexandria database"}, "values": {"filled_shells": {"Cr 3d": {"electrons_per_atom": 4.3, "centre_eV": -0.93, "lower_mark_eV": -5.3, "upper_mark_eV": -0.1}, "Sn 5s": {"electrons_per_atom": 1.7, "centre_eV": -3.7, "lower_mark_eV": -7.9, "upper_mark_eV": -0.8}, "Sn 5p": {"electrons_per_atom": 0.8, "centre_eV": -4.38, "lower_mark_eV": -6.3, "upper_mark_eV": -0.9}, "F 2p": {"electrons_per_atom": 5.6, "centre_eV": -4.72, "lower_mark_eV": -6.5, "upper_mark_eV": -3.2}}, "shares_within_0.3_eV_of_the_valence_band_top_percent": {"Cr 3d": 76, "F 2p": 12, "Sn 5s": 5, "Sn 5p": 2, "the rest": 6}, "shares_within_0.3_eV_of_the_conduction_band_bottom_percent": {"Sn 5p": 40, "Cr 3d": 39, "F 2p": 7, "Sn 5s": 1, "the rest": 13}, "shares_of_the_highest_filled_state_percent": {"Cr 3d": 62, "F 2p": 18, "Sn 5s": 12, "Sn 5p": 3, "the rest": 5}, "shares_of_the_lowest_empty_state_percent": {"Cr 3d": 45, "Sn 5p": 38, "F 2p": 5, "the rest": 12}}, "ground_state": {"method": "r²SCAN+U+rVV10", "program": "our DFT code", "energy_above_hull_meV_per_atom": 110, "magnetic_order": "antiferromagnetic", "kind_of_order_is_decided_in_this_method": false}, "notes_on_the_results": {"notes": ["The remaining notes are on the crystal's structure and ground state.", "Started from a learned potential's guess instead, DFT relaxes the crystal into another form, with space group P-1 and 15.39 Å³ per atom, which is 16 meV per atom lower, and which the energy above the hull doesn't count.", "The electrons with a U may settle in several states, and this is the lowest that a search found in this cell."]}, "run_times": {"this_property": ["Our DFT code, r²SCAN+U+rVV10 single point with density of states (18 atoms, 4×4×4 k-mesh, 9×9×9 k-mesh for the density of states, spin-polarised): 56 s on 16 vCPUs (AMD EPYC)."]}}